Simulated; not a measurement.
{"material": "amorphous Al₆₉La₃₁ oxide", "family": "amorphous high-κ oxides", "design": {"base": "Al", "second": "La", "second_percent": 31, "third": null, "third_percent": 0, "fourth": null, "fourth_percent": 0, "nitrogen": 0}, "nominal_atomic_percent": {"Al": 27.6, "La": 12.4, "O": 60.0}, "method": "One cell of this glass, which learned potentials quenched from the melt and DFT then relaxed. One cell's values scatter about the glass's. Springs kept the hot anions from pairing. So fast a quench leaves more disorder than a real glass has, and the composition may really crystallise or unmix. VASP then calculated the cells in r²SCAN+rVV10 at one k-point, without spin. A cell counts as relaxed if no force is over 0.15 eV/Å. A learned potential proposes how the ions follow a strain or a field, and directions in which it slides are pinned. That can leave one cell's modulus a fifth too high. The moduli are Voigt's averages, an upper bound. Neighbours are counted within 1.32 times the cation's usual distance to its three nearest anions, and their means are over the cations. The mean bond length averages each kind of bond's median. The formation energy is from the elements' crystals and molecules, whose runs had their own cutoff and k-meshes, with no correction. The electrons' responses are plain r²SCAN's. The spectrum is of independent electrons on a finer mesh, with the empty bands raised by HSE06's shift. Tauc's line is fitted where α is 30,000 to 200,000 per cm, and no gap is given where it ends well below the cells' lowest transitions. The index is at 633 nm, from ε∞ in a finite field, with that spectrum's dispersion.", "check_against_measurements": {"summary": "Against measurements on dense films and bulk glasses of oxides and oxynitrides, this method's mean error, and its root-mean-square error in a change, were: density 1% low and 5% (45 cases); Young's modulus 18% low and 21% (29 cases); index 1% high and 3% (34 cases); dielectric constant κ 3% low and 37% (76 cases); Tauc gap 13% low and 23% (31 cases, and 1 with no value). Over amorphous materials of all sorts, they were 1% high and 2% for 50 bond lengths, and 1% high and 13% for 53 coordination numbers. No formation energy or thermal conductivity was compared.", "properties": {"density": {"bar": "met", "least_change_taken_as_resolved": "12%"}, "Young's modulus": {"bar": "missed, with an error in a change of 21% (23% among films), against a bar of 11% and 64% for predicting no change", "least_change_taken_as_resolved": "26%"}, "refractive index": {"bar": "missed, with an error in a change of 4.1% among films, against a bar of 3.5% and 19% for predicting no change", "least_change_taken_as_resolved": "7%"}, "dielectric constant κ": {"bar": "missed, with an error in a change of 37% (45% among films), against a bar of 15% and 90% for predicting no change", "least_change_taken_as_resolved": "57%"}, "Tauc gap": {"bar": "missed, with an error in a change of 23%, against a bar of 9% and 39% for predicting no change", "least_change_taken_as_resolved": "26%"}, "mean bond length": {"bar": "missed, with an error in a change of 2.7% among films, against a bar of 2% and 22% for predicting no change", "least_change_taken_as_resolved": "4%"}, "mean coordination number": {"bar": "missed, with an error in a change of 13% (15% among films), against a bar of 10% and 69% for predicting no change", "least_change_taken_as_resolved": "17%"}}}, "atoms_in_the_cell": {"Al": 27, "La": 13, "O": 60}, "density_g_per_cm3": 4.377, "youngs_modulus_gpa": 116.551, "mean_coordination": 5.35, "mean_bond_length_angstrom": 2.125, "formation_energy_ev_per_atom": -3.412, "static_dielectric_constant": 12.381, "refractive_index": 1.811, "tauc_gap_ev": 5.893, "bulk_modulus_gpa": 93.403, "shear_modulus_gpa": 45.104, "electronic_dielectric_constant": 3.214, "hse06_gap_between_levels_at_gamma_ev": 5.3, "failures": [], "structure_from_the_learned_potential": {"cubic_cell_side_angstrom": 10.969, "positions_angstrom": {"Al": [[0.524, 0.728, 6.134], [10.138, 0.703, 0.52], [7.711, 7.748, 3.435], [8.625, 5.445, 6.409], [10.561, 1.538, 3.61], [0.984, 3.107, 0.669], [1.84, 5.742, 9.384], [4.92, 0.003, 10.661], [5.244, 8.988, 1.547], [3.692, 0.425, 2.013], [0.852, 6.577, 1.179], [4.917, 3.481, 3.244], [0.494, 8.678, 10.253], [6.154, 5.697, 4.965], [9.58, 9.53, 7.904], [7.812, 0.67, 9.467], [3.796, 5.82, 1.046], [6.968, 6.126, 9.111], [4.455, 3.758, 6.598], [7.681, 2.912, 4.659], [5.026, 0.834, 8.135], [10.481, 7.457, 4.592], [8.997, 2.402, 7.227], [2.042, 2.639, 3.556], [3.522, 6.291, 6.726], [8.94, 10.026, 4.923], [2.072, 6.037, 3.763]], "La": [[6.522, 8.548, 7.02], [4.499, 3.184, 10.232], [6.824, 5.35, 1.257], [1.506, 0.688, 9.136], [2.043, 8.952, 6.731], [5.248, 0.733, 4.924], [8.186, 8.565, 10.721], [3.805, 8.102, 9.673], [9.899, 4.626, 2.827], [0.752, 4.177, 6.553], [0.582, 9.591, 2.669], [7.198, 0.447, 2.103], [9.47, 4.156, 9.913]], "O": [[8.074, 10.102, 8.678], [8.484, 0.329, 0.091], [10.695, 2.196, 10.794], [0.99, 1.951, 4.78], [3.756, 9.874, 0.721], [9.95, 0.498, 2.263], [0.413, 4.846, 0.842], [10.744, 2.057, 7.066], [2.944, 4.496, 7.026], [0.649, 4.578, 8.923], [2.346, 2.53, 10.748], [1.958, 4.331, 4.045], [8.848, 9.075, 6.38], [3.354, 5.447, 10.321], [3.655, 2.122, 3.052], [9.247, 8.572, 3.849], [6.934, 8.593, 2.145], [1.446, 7.084, 10.504], [10.777, 8.041, 0.975], [2.69, 6.736, 5.214], [8.548, 3.898, 1.135], [2.204, 0.341, 6.658], [4.552, 4.25, 1.461], [4.675, 2.486, 7.766], [10.047, 6.084, 5.577], [0.245, 10.422, 10.913], [8.251, 6.269, 10.368], [4.775, 3.062, 5.065], [4.853, 1.288, 0.888], [7.617, 4.649, 5.15], [7.455, 10.705, 4.309], [10.933, 10.495, 7.453], [4.99, 10.396, 2.864], [1.826, 9.301, 9.166], [0.391, 6.616, 3.237], [8.329, 6.27, 2.747], [6.213, 7.713, 9.275], [8.593, 2.074, 8.873], [5.483, 10.709, 6.902], [4.249, 7.96, 7.172], [5.477, 5.169, 3.485], [3.854, 0.101, 9.23], [2.474, 6.38, 2.046], [10.33, 0.143, 4.797], [2.094, 0.137, 2.659], [6.517, 2.479, 3.338], [10.071, 8.427, 9.179], [0.683, 8.683, 4.918], [7.666, 6.349, 7.514], [9.303, 4.149, 7.335], [2.298, 6.733, 8.016], [5.145, 5.44, 6.403], [6.759, 7.348, 4.861], [9.287, 2.696, 3.972], [0.694, 2.61, 2.367], [6.168, 9.84, 0.19], [6.239, 4.706, 9.8], [4.815, 7.278, 0.988], [6.108, 1.01, 9.538], [7.698, 1.994, 6.13]]}}, "structure_relaxed_by_dft": {"cubic_cell_side_angstrom": 10.985, "positions_angstrom": {"Al": [[0.528, 0.728, 6.143], [10.159, 0.703, 0.53], [7.721, 7.756, 3.438], [8.633, 5.447, 6.416], [10.587, 1.54, 3.623], [0.993, 3.108, 0.672], [1.84, 5.751, 9.406], [4.941, 0.01, 10.677], [5.268, 9.002, 1.544], [3.71, 0.431, 2.023], [0.848, 6.589, 1.186], [4.924, 3.485, 3.243], [0.499, 8.693, 10.268], [6.15, 5.711, 4.97], [9.589, 9.548, 7.915], [7.82, 0.662, 9.487], [3.805, 5.824, 1.051], [6.986, 6.146, 9.127], [4.45, 3.761, 6.596], [7.713, 2.93, 4.67], [5.028, 0.84, 8.145], [10.483, 7.46, 4.589], [9.015, 2.395, 7.235], [2.043, 2.66, 3.57], [3.518, 6.3, 6.735], [8.952, 10.045, 4.927], [2.064, 6.052, 3.766]], "La": [[6.527, 8.551, 7.029], [4.52, 3.19, 10.244], [6.833, 5.373, 1.264], [1.511, 0.682, 9.161], [2.025, 8.961, 6.753], [5.298, 0.749, 4.945], [8.222, 8.577, 10.747], [3.824, 8.101, 9.693], [9.927, 4.626, 2.816], [0.738, 4.191, 6.557], [0.574, 9.6, 2.685], [7.204, 0.479, 2.092], [9.475, 4.14, 9.924]], "O": [[8.088, 10.109, 8.7], [8.504, 0.334, 0.094], [10.714, 2.2, 10.821], [1.008, 1.938, 4.786], [3.791, 9.889, 0.708], [9.962, 0.507, 2.274], [0.418, 4.848, 0.844], [10.769, 2.069, 7.071], [2.938, 4.497, 7.038], [0.637, 4.595, 8.941], [2.358, 2.531, 10.762], [1.893, 4.35, 4.056], [8.853, 9.102, 6.391], [3.357, 5.454, 10.341], [3.647, 2.138, 3.03], [9.25, 8.582, 3.861], [6.957, 8.58, 2.124], [1.448, 7.098, 10.526], [10.789, 8.063, 0.969], [2.686, 6.745, 5.219], [8.54, 3.905, 1.134], [2.205, 0.321, 6.674], [4.576, 4.254, 1.453], [4.693, 2.495, 7.768], [10.054, 6.073, 5.562], [0.238, 10.437, 10.918], [8.266, 6.28, 10.388], [4.746, 3.059, 5.058], [4.891, 1.291, 0.902], [7.607, 4.659, 5.168], [7.473, 10.725, 4.296], [10.939, 10.525, 7.473], [5.008, 10.413, 2.873], [1.835, 9.311, 9.193], [0.388, 6.648, 3.218], [8.344, 6.267, 2.775], [6.23, 7.733, 9.285], [8.621, 2.054, 8.884], [5.484, 10.721, 6.913], [4.251, 7.968, 7.183], [5.464, 5.178, 3.493], [3.858, 0.131, 9.258], [2.475, 6.366, 2.047], [10.343, 0.148, 4.813], [2.116, 0.093, 2.658], [6.54, 2.503, 3.354], [10.099, 8.443, 9.182], [0.664, 8.687, 4.936], [7.678, 6.354, 7.525], [9.305, 4.144, 7.335], [2.307, 6.741, 8.039], [5.135, 5.444, 6.403], [6.757, 7.364, 4.864], [9.335, 2.726, 4.011], [0.699, 2.601, 2.37], [6.199, 9.868, 0.193], [6.243, 4.729, 9.817], [4.819, 7.288, 0.992], [6.118, 1.014, 9.549], [7.716, 1.992, 6.131]]}}, "run_times": ["melt and quench on the learned potential PET-MAD-S 1.6 (with VASP's single points, to correct its pressure), 6 runs (100 atoms): 3,634 to 6,560 s each on 4 vCPUs (AMD EPYC, Intel Xeon).", "r²SCAN+rVV10 relaxation in VASP, 6 runs (100 atoms): 495 to 1,492 s each on 16 vCPUs (AMD EPYC).", "r²SCAN response to a field in VASP, 4 runs (100 atoms): 1,449 to 2,441 s each on 16 vCPUs (AMD EPYC).", "r²SCAN+rVV10 force constants in VASP, 4 runs (100 atoms): 906 to 1,030 s each on 16 vCPUs (AMD EPYC).", "r²SCAN+rVV10 elastic constants in VASP, 6 runs (100 atoms): 1,264 to 2,963 s each on 16 vCPUs (AMD EPYC, Intel Xeon).", "HSE06 levels in VASP, 4 runs (100 atoms): 144 to 316 s each on 16 vCPUs (AMD EPYC, Intel Xeon).", "r²SCAN optical spectrum in VASP, 4 runs (100 atoms): 714 to 884 s each on 16 vCPUs (AMD EPYC, Intel Xeon)."]}